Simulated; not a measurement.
{"formula": "Mn7(HPO4)4(PO4)2", "space_group": "P-1", "property": "electric field gradients and quadrupole couplings", "method": {"name": "r²SCAN+U (U = 1.7 eV on Mn)", "program": "dft", "known_error": "In our tests on 74 crystals, none a known magnet or with a U, 83 quadrupole couplings lay typically 10% from the measured ones, but small ones can be far off, and in four salts with nearly degenerate d orbitals Fe's Mössbauer splittings were mostly 1.6 to 3 times too large."}, "notes": ["The gradients are for atoms at rest. Vzz is the tensor's principal value of largest size. A coupling is the size of eQVzz/h, for the isotope's tabulated quadrupole moment Q (Stone, IAEA, INDC(NDS)-0833, 2021). A site's number counts its element's sites in the structure's order.", "The gradients are those of the magnetic state, whose order, uneven filling of the orbitals or slight distortion can give a site a gradient or an asymmetry that the structure's symmetry forbids. Where it makes a site's atoms differ, the largest is given. An NQR line leaves out the hyperfine field of that order, which would split it.", "Our tests had no ²H. Where water or a CH₃, NH₃ or NH₄ group turns, a measured coupling is an average, and can be far smaller.", "The remaining notes are on the crystal's structure and ground state.", "In our tests on oxides of divalent Mn or Ni, the gap in r²SCAN with a U was mostly too narrow, by up to 1.8 eV.", "r²SCAN+U can choose the wrong magnetic order, or give one to a crystal that really has none."], "caution": "Some of these results are doubtful; see the notes after them.", "structure": {"cell": {"a": 6.622, "b": 8.063, "c": 9.748, "alpha": 104.17, "beta": 109.74, "gamma": 101.02}, "sites": [["Mn", "1a", 0, 0, 0], ["Mn", "2i", 0.0514, 0.7149, 0.513], ["Mn", "2i", 0.2815, 0.8163, 0.2821], ["Mn", "2i", 0.3876, 0.454, 0.113], ["H", "2i", 0.1808, 0.8749, 0.8099], ["H", "2i", 0.3703, 0.4217, 0.5548], ["P", "2i", 0.0828, 0.5792, 0.8259], ["P", "2i", 0.2296, 0.1419, 0.7808], ["P", "2i", 0.4157, 0.2336, 0.3759], ["O", "2i", 0.0228, 0.1655, 0.665], ["O", "2i", 0.0481, 0.5445, 0.6554], ["O", "2i", 0.1062, 0.7784, 0.9014], ["O", "2i", 0.1245, 0.5401, 0.1677], ["O", "2i", 0.2105, 0.9339, 0.7322], ["O", "2i", 0.2249, 0.185, 0.9423], ["O", "2i", 0.262, 0.0618, 0.2427], ["O", "2i", 0.2803, 0.2979, 0.476], ["O", "2i", 0.2961, 0.5346, 0.9098], ["O", "2i", 0.3849, 0.8028, 0.512], ["O", "2i", 0.4469, 0.2384, 0.7753], ["O", "2i", 0.4905, 0.3861, 0.3212]], "relaxed_in": "r²SCAN+U (U = 1.7 eV on Mn)", "starting_structure": "a measured one from the Crystallography Open Database"}, "values": {"sites": {"Mn1": {"Vzz_1e21_V_per_m2": 2.65, "asymmetry": 0.34, "Vzz_axis": "at 81° to its shortest bond (to O)", "isotope": "55Mn", "quadrupole_coupling_size_MHz": 21.2, "highest_NQR_line_MHz": 6.21}, "Mn2": {"Vzz_1e21_V_per_m2": 2.99, "asymmetry": 0.34, "Vzz_axis": "at 80° to its shortest bond (to O)", "isotope": "55Mn", "quadrupole_coupling_size_MHz": 23.9, "highest_NQR_line_MHz": 7.01}, "Mn3": {"Vzz_1e21_V_per_m2": 4.72, "asymmetry": 0.59, "Vzz_axis": "at 61° to its shortest bond (to O)", "isotope": "55Mn", "quadrupole_coupling_size_MHz": 37.6, "highest_NQR_line_MHz": 10.7}, "Mn4": {"Vzz_1e21_V_per_m2": 2.56, "asymmetry": 0.1, "Vzz_axis": "at 89° to its shortest bond (to O)", "isotope": "55Mn", "quadrupole_coupling_size_MHz": 20.5, "highest_NQR_line_MHz": 6.13}, "H1": {"Vzz_1e21_V_per_m2": 1.69, "asymmetry": 0.3, "isotope": "2H", "quadrupole_coupling_size_MHz": 0.117, "highest_NQR_line_MHz": 0.096}, "H2": {"Vzz_1e21_V_per_m2": 2.28, "asymmetry": 0.18, "isotope": "2H", "quadrupole_coupling_size_MHz": 0.158, "highest_NQR_line_MHz": 0.125}, "P1": {"Vzz_1e21_V_per_m2": -0.81, "asymmetry": 0.3}, "P2": {"Vzz_1e21_V_per_m2": 3.74, "asymmetry": 0.18}, "P3": {"Vzz_1e21_V_per_m2": 3.5, "asymmetry": 0.22}, "O1": {"Vzz_1e21_V_per_m2": 9.27, "asymmetry": 0.3, "isotope": "17O", "quadrupole_coupling_size_MHz": 5.74, "highest_NQR_line_MHz": 1.69}, "O2": {"Vzz_1e21_V_per_m2": 9.27, "asymmetry": 0.55, "isotope": "17O", "quadrupole_coupling_size_MHz": 5.74, "highest_NQR_line_MHz": 1.63}, "O3": {"Vzz_1e21_V_per_m2": 9.43, "asymmetry": 0.48, "isotope": "17O", "quadrupole_coupling_size_MHz": 5.84, "highest_NQR_line_MHz": 1.68}, "O4": {"Vzz_1e21_V_per_m2": 9.29, "asymmetry": 0.52, "isotope": "17O", "quadrupole_coupling_size_MHz": 5.75, "highest_NQR_line_MHz": 1.65}, "O5": {"Vzz_1e21_V_per_m2": 10.5, "asymmetry": 0.98, "isotope": "17O", "quadrupole_coupling_size_MHz": 6.47, "highest_NQR_line_MHz": 1.72}, "O6": {"Vzz_1e21_V_per_m2": 9.12, "asymmetry": 0.54, "isotope": "17O", "quadrupole_coupling_size_MHz": 5.65, "highest_NQR_line_MHz": 1.61}, "O7": {"Vzz_1e21_V_per_m2": 9.07, "asymmetry": 0.45, "isotope": "17O", "quadrupole_coupling_size_MHz": 5.61, "highest_NQR_line_MHz": 1.62}, "O8": {"Vzz_1e21_V_per_m2": -12.5, "asymmetry": 0.81, "isotope": "17O", "quadrupole_coupling_size_MHz": 7.75, "highest_NQR_line_MHz": 2.11}, "O9": {"Vzz_1e21_V_per_m2": 9.56, "asymmetry": 0.41, "isotope": "17O", "quadrupole_coupling_size_MHz": 5.92, "highest_NQR_line_MHz": 1.72}, "O10": {"Vzz_1e21_V_per_m2": 8.87, "asymmetry": 0.36, "isotope": "17O", "quadrupole_coupling_size_MHz": 5.49, "highest_NQR_line_MHz": 1.61}, "O11": {"Vzz_1e21_V_per_m2": 9.71, "asymmetry": 0.43, "isotope": "17O", "quadrupole_coupling_size_MHz": 6.01, "highest_NQR_line_MHz": 1.74}, "O12": {"Vzz_1e21_V_per_m2": 9.0, "asymmetry": 0.47, "isotope": "17O", "quadrupole_coupling_size_MHz": 5.57, "highest_NQR_line_MHz": 1.61}}}, "ground_state": {"method": "r²SCAN+U", "program": "dft", "energy_above_hull_meV_per_atom": 0, "magnetic_order": "ferrimagnetic", "kind_of_order_is_decided_in_this_method": false}, "notes_on_the_results": {"notes": ["By Löwdin's projections, Mn1's d orbitals hold 5.19 electrons, and dxy + dx²−y² − (dxz + dyz)/2 − dz² is +0.01, with z along the axis of Vzz; Mn2's d orbitals hold 5.20 electrons, and dxy + dx²−y² − (dxz + dyz)/2 − dz² is +0.02, with z along the axis of Vzz; Mn3's d orbitals hold 5.19 electrons, and dxy + dx²−y² − (dxz + dyz)/2 − dz² is +0.03, with z along the axis of Vzz. These counts move charge from anions to cations, so they compare only between sites with like neighbours, and to about 0.03 electron. A positive imbalance makes Vzz more positive, but uneven p orbitals, which aren't counted, often outweigh it.", "Where the asymmetry is near 1, Vzz's sign and axis say little.", "The remaining notes are on the crystal's structure and ground state.", "The magnetic order is undecided, since the lowest states are too close to rank with confidence.", "The gap depends on the order: in r²SCAN+U and on the same k-points, another state, with opposed spins and no net moment, has a gap that is 0.19 eV wider."]}, "run_times": {"this_property": ["r²SCAN+U single point with electric field gradients (41 atoms, 96 k-points, spin-polarised): 2.2 min on 16 vCPUs (AMD EPYC).", "r²SCAN+U single point (41 atoms, 96 k-points, spin-polarised): 2.0 min on 16 vCPUs (AMD EPYC).", "Together these used 67 vCPU-minutes."]}}